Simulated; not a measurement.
{"formula": "PbMo6Se8", "space_group": "R-3", "property": "relaxed structure and formation energy", "method": {"name": "r²SCAN", "program": "our DFT code", "known_error": "On compounds other than oxides and halides in our tests, it missed measured formation enthalpies by 0.06 eV per atom and volumes by 1.6% on average. Its competing phases and elements may have used one too. Put on one zero, their energies agreed within 0.13 meV per atom in nine of ten, but about one magnetic run in fifty ended in another state."}, "notes": ["A learned potential took the relaxation's first steps, and DFT finished it. No distortion of lower symmetry was looked for, except any that an order of spins or orbitals brings, so the crystal may be unstable against one.", "The values with spin–orbit coupling rest on a further run, with no atom moved. All the others leave it out. In our tests on six compounds, our DFT code and VASP differed by 0.01 eV per atom on average in the coupling's effect on the formation energy.", "The hull is built from a list of measured and predicted phases of these elements, in the same method. Most of those were relaxed by a learned potential and then loosely by DFT, which in a few left the potential's cell as it was.", "In our tests the cohesive energies of 22 transition metals missed by 0.4 eV per atom on average, and a compound carries its elements' errors in proportion.", "Without spin–orbit coupling, which lowers free atoms of Tl, Pb, Bi and Po, the cohesive energy is too high.", "The states at the Fermi level are averaged over about 0.1 eV.", "A label such as Se1 counts that element's sites, in the structure's order.", "The formation energy is relative to fcc Pb, bcc Mo and trigonal Se.", "Our list of phases has no other structure of this formula, so none was compared."], "structure": {"cell": {"a": 9.652, "c": 12.051}, "sites": [["Pb", "3a", 0, 0, 0], ["Mo", "18f", 0.0134, 0.1655, 0.4083], ["Se", "6c", 0, 0, 0.2434], ["Se", "18f", 0.0052, 0.3716, 0.2508]], "relaxed_in": "r²SCAN", "before_relaxation": {"source": "a calculated one from the Materials Project", "space_group": "R-3", "cell": {"a": 9.685, "c": 12.125}, "sites": [["Pb", "3a", 0, 0, 0], ["Mo", "18f", 0.0144, 0.1673, 0.4076], ["Se", "6c", 0, 0, 0.2432], ["Se", "18f", 0.0039, 0.3723, 0.2502]]}}, "values": {"formation_energy_eV_per_atom": -0.613, "energy_above_hull_meV_per_atom": 1, "cohesive_energy_eV_per_atom": 4.4, "band_gap_eV": 0.0, "states_at_fermi_level_per_eV_per_atom": 0.47, "unenhanced_sommerfeld_coefficient_mJ_per_K2_per_mol_of_atoms": 1.11, "density_g_per_cm3": 7.25, "volume_Å3_per_atom": 21.6, "magnetic_order": "none", "formation_energy_with_spin_orbit_eV_per_atom": -0.597, "band_gap_with_spin_orbit_eV": 0.0, "states_at_fermi_level_with_spin_orbit_per_eV_per_atom": 0.44, "dimensions_of_bonding": 3, "is_polar": false, "nearest_neighbours_Å": {"Mo–Se": 2.51, "Pb–Se": 2.93}, "neighbours": {"Pb": "8 Se (2 at 2.93 and 6 at 3.25 Å)", "Mo": "5 Se at 2.51 to 2.78 Å and 4 Mo (2 at 2.66 and 2 at 2.69 Å)", "Se1": "3 Mo at 2.51 Å and 1 Pb at 2.93 Å", "Se2": "4 Mo (2 at 2.59, 1 at 2.65 and 1 at 2.78 Å) and 1 Pb at 3.25 Å"}, "lowest_mixture_of_other_formulas": [{"formula": "MoSe2", "space_group": "R3m", "share_of_atoms": 0.7, "formation_energy_eV_per_atom": -0.749, "structure_is_from": "the Materials Project"}, {"formula": "Mo", "share_of_atoms": 0.167}, {"formula": "PbSe", "space_group": "Fm-3m", "share_of_atoms": 0.133, "formation_energy_eV_per_atom": -0.676, "structure_is_from": "the Materials Project"}], "energy_above_that_mixture_meV_per_atom": 1}, "measured": ["Measured: Sommerfeld coefficient 1.87 mJ/(K²·mol of atoms) (Chevrel phase).", "Measured: band gap 0 eV (Chevrel phase, a metal, no gap).", "Measured on Pb0.5Mo3Se4 (alloy, rhombohedral, R-3): density 7.42 g/cm³ (directly measured density)."], "notes_on_the_results": {"notes": ["Through its 8 Se, Pb shares edges with 6 Mo, and corners with 18 Mo. Through its 5 Se, Mo shares edges with 1 Pb and 5 Mo, and corners with 3 Pb and 4 Mo (Mo–Se–Mo 124 to 136°).", "The relaxed crystal is itself among the listed phases, one from the Materials Project, and the Materials Project or the COD lists a sample in its space group.", "No lower state came from starting with parallel or opposed spins.", "Its Fermi level lies about 0.2 eV below a gap of about 1.0 eV, with 2 holes between them for every 15 atoms."]}, "run_times": {"relaxation_and_ground_state": ["Our DFT code, r²SCAN single point, 3 runs (15 atoms): from 14 s (108 k-points, light settings) to 16 s (128 k-points, light settings) on 4 vCPUs (AMD EPYC), summing to 46 s.", "Our DFT code, r²SCAN single point, 9 runs: from 8 s (15 atoms, 108 k-points, spin-polarised, light settings) to 37 s (30 atoms, 4×4×4 k-mesh, spin-polarised, light settings) on 16 vCPUs (AMD EPYC), summing to 2.6 min.", "Our DFT code, r²SCAN relaxation (15 atoms, 128 k-points, 6 steps): 15 s on 16 vCPUs (AMD EPYC).", "Our DFT code, r²SCAN single point with band energies (15 atoms, 128 k-points, bands at 136 k-points): 22 s on 16 vCPUs (AMD EPYC).", "Our DFT code, r²SCAN single point with density of states (15 atoms, 54 k-points, 432-point k-mesh for the density of states): 9 s on 16 vCPUs (AMD EPYC).", "Our DFT code, r²SCAN+SOC single point with density of states (15 atoms, 54 k-points, 432-point k-mesh for the density of states): 45 s on 16 vCPUs (AMD EPYC).", "Together these used 69 vCPU-minutes."]}}